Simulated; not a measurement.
{"formula": "Cs3Tl2Br7", "space_group": "I4/mmm", "property": "optical response and colour of a metal", "method": {"name": "r²SCAN+rVV10", "program": "dft", "known_error": "In our tests on 21 metals, its reflectance near 633 nm missed the measured one by 4 percentage points in the median, but by 19 to 28 in copper, TiN and AuAl₂, and in an earlier test by 38 in VN."}, "notes": ["The spectrum is that of independent particles, without local fields or spin–orbit coupling. The free electrons' damping isn't calculated, but taken as 0.1 eV. The transitions between bands are smeared by 0.1 eV, and their lifetimes, which would smooth peaks and dips, are left out.", "A reflectance is a flat surface's at normal incidence, and the colour is that of its mirror reflection in daylight. They and ε are means over polarisations. The film is free-standing and has that mean ε, and the sunlight is AM1.5G. The sphere is far smaller than the wavelength, and a value for a range is a mean over photon energy. The dip is the lowest clear local minimum from 390 to 750 nm, and its place is only rough.", "The lowest plasmon is taken as the first energy at which ε₁ rises through zero with an ε₂ under 2, or under 5 if that zero is sharp. The strongest peak of energy loss can lie far higher."], "caution": "Some of these results are doubtful; see the notes after them.", "values": {"unscreened_plasma_energy_of_free_electrons_eV": 2.27, "least_unscreened_plasma_energy_over_polarisations_eV": 0.07, "polarisation_of_plasmon_and_onset": "across c", "lowest_plasmon_eV": 1.38, "interband_onset_eV": 2.06, "width_of_clear_window_above_plasmon_eV": 0.69, "reflectance_percent": {"450 nm": 9, "550 nm": 13, "633 nm": 10, "650 nm": 9}, "permittivity_at_633_nm": {"ε1": 3.6, "ε2": 0.65}, "dip_in_reflectance": {"wavelength_nm": 440, "reflectance_percent": 8}, "interband_ε2": {"0.5 eV": 6.8, "0.75 eV": 0.83, "1 eV": 0.0, "1.25 eV": 0.0, "1.5 eV": 0.0, "2 eV": 0.75, "3 eV": 1.2, "5 eV": 0.82}, "colour_CIELAB": {"L*": 41, "a*": -6, "b*": 7, "C*": 9}, "sunlight_absorbed_by_an_opaque_piece_percent": 74, "daylight_through_a_10_nm_film_percent": 83, "width_of_hyperbolic_range_eV": 0.4, "absorption_of_a_small_sphere_in_water_um2_per_um3": {"400 to 700 nm": 7.3, "700 to 1350 nm": 15}, "mean_interband_ε2_from_800_to_2500_nm": 1.3}, "structure": {"cell": {"a": 5.686, "c": 29.449}, "sites": [["Cs", "2a", 0, 0, 0], ["Cs", "4e", 0, 0, 0.1806], ["Tl", "4e", 0, 0, 0.3997], ["Br", "2b", 0, 0, 0.5], ["Br", "4e", 0, 0, 0.3009], ["Br", "8g", 0, 0.5, 0.0959]], "relaxed_in": "r²SCAN+rVV10", "starting_structure": "a calculated one from the Alexandria database"}, "ground_state": {"method": "r²SCAN+rVV10", "program": "dft", "energy_above_hull_meV_per_atom": 33, "magnetic_order": "none"}, "notes_on_the_results": {"notes": ["The free electrons' plasma energy is 2.27 eV (2.8 across c and 0.1 along c). The plasmon is given for light polarised across c, where the crystal conducts best. With the transitions between bands, the lowest plasmon lies at 1.38 eV, where that polarisation's ε₁ rises through zero and ε₂, with the free electrons' part, is 0.29. By axis, the lowest plasmons are: 1.38 eV across c and 0.91 eV along c.", "Up to 8 eV, the mean ε₂ of the transitions between bands has local peaks of 8.1 at 0.6 eV, 1.8 at 2.4 eV, 2.4 at 3.4 eV and 3.3 at 6.2 eV. For light polarised across c, the ε₂ of the transitions between bands first reaches 1 at 2.06 eV. It stays under 1 from the plasmon up to 2.06 eV, which is a clear window of 0.69 eV.", "At 633 nm, depending on the polarisation, it reflects 8% across c and 14% along c, a contrast of 6 points.", "Between 0.5 and 5 eV, a small sphere of it in water absorbs with its most prominent peak at 1.02 eV, where its cross-section for each volume is 100 μm² per μm³ and ε is −3.5 + 0.72i for the polarisation that absorbs most. The sphere's plasmon needs ε₁ near −3.5 and a small ε₂.", "From 0.92 eV to 1.32 eV the crystal is hyperbolic: ε₁ is negative for one polarisation and positive for another, and in both larger in size than ε₂. The loss matters least at 0.92 eV, where ε is −5.2 + 0.98i across c and 0.15 + 0.00i along c. Its lower end is set by the positive ε₁, and just beyond it ε is −0.04 + 0.01i along c. Its upper end is set by the negative ε₁, and just beyond it ε is −0.32 + 0.33i across c.", "Along the direction that has next to no free electrons, ε₁ is negative near 0.8 eV, just above a strong transition between bands. Local fields would move that resonance up, and its lifetime, which the smearing here gives no far tail, would weaken it. So a contrast, a colour or a hyperbolic range that rests on it is unreliable.", "The remaining notes are on the crystal's structure and ground state.", "In our runs, under 1% of the halogen-rich crystals that began from a measured structure were metals without moments. So the real crystal may distort, split its valences or take moments, and have a gap, though HSE06 seldom opened one in such a metal's own structure."]}, "run_times": {"this_property": ["r²SCAN+rVV10 single point with independent-particle optics (12 atoms, 128 k-points, 64-point k-mesh for the optics, 177 bands, k·p interpolation between the k-points): 81 s on 4 vCPUs (Intel Xeon)."]}}